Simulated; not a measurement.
{"formula": "K3SbCl7", "space_group": "Cm", "property": "band gap", "method": {"name": "HSE06, without phonons or spin–orbit coupling", "program": "dft", "known_error": "We have no test on such magnets, and in our tests on 44 magnetic insulators of 3d metals HSE06 missed the measured gap by 0.7 eV on average."}, "notes": ["Whether the gap is direct is judged in the zone of the magnetic cell, which is twice as large as the crystal's primitive cell and folds its bands.", "HSE06 with spin–orbit coupling isn't set up here for magnets.", "Spin–orbit coupling, which is left out, may change this gap.", "The remaining notes are on the crystal's structure and ground state.", "r²SCAN+rVV10 can choose the wrong magnetic order, or give one to a crystal that really has none."], "caution": "The crystal's structure or ground state is in some doubt; see the notes after the results.", "structure": {"cell": {"a": 9.003, "b": 9.973, "c": 7.593, "beta": 105.1}, "sites": [["K", "2a", 0, 0, 0], ["K", "4b", 0.0094, 0.2725, 0.5417], ["Sb", "2a", 0.4821, 0, 0.039], ["Cl", "2a", 0.3262, 0, 0.2861], ["Cl", "2a", 0.6418, 0, 0.8189], ["Cl", "2a", 0.9064, 0, 0.5903], ["Cl", "4b", 0.1463, 0.3126, 0.2078], ["Cl", "4b", 0.3124, 0.1777, 0.8483]], "relaxed_in": "r²SCAN+rVV10", "starting_structure": "a calculated one from the Alexandria database"}, "values": {"band_gap_eV": 0.87, "gap_type": "indirect", "least_direct_gap_eV": 0.97, "band_gap_with_spin_orbit_eV": null, "sizes_of_the_largest_moments_within_atomic_spheres_μB": {"Sb": 0.18, "Cl": 0.11}}, "ground_state": {"method": "r²SCAN+rVV10", "program": "dft", "energy_above_hull_meV_per_atom": 82, "band_gap_eV": 0.35, "band_gap_with_spin_orbit_eV": 0.35, "magnetic_order": "antiferromagnetic", "kind_of_order_is_decided_in_this_method": false}, "notes_on_the_results": {"notes": ["The remaining notes are on the crystal's structure and ground state.", "The crystal's relaxation moved far from the starting structure.", "The magnetic order is undecided, since the lowest states are too close to rank with confidence.", "The gap depends on the order: in r²SCAN+rVV10 and on the same k-points, another state, with a net moment of 1.0 μB per formula unit, has a gap that is 0.15 eV narrower.", "By the formula's charges, its Sb has a partly filled s shell, so in the real crystal those ions may split into two valences, and have no moments. In our tests the lowest forms of BaBiO₃, SrBiO₃ and BiO₂ had two Bi sites and no moments."]}, "run_times": {"this_property": ["HSE06 single point with band energies (22 atoms, 12 k-points, bands at 7 k-points, spin-polarised): 1.7 min on 32 vCPUs (Intel Xeon)."]}}